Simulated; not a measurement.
{"formula": "K5AuO2Br2", "space_group": "Pbam", "property": "refractive index and optical absorption", "method": {"name": "r²SCAN+rVV10 by independent particles, moved to HSE06's gap, without excitons, local fields, phonons or spin–orbit coupling", "program": "dft", "known_error": "In our tests on 54 crystals with direct gaps over 1.2 eV, it missed the refractive index measured below the gap by 3% on average, while Abbe numbers were about a quarter too high, and absorption near the edge was often only half the measured."}, "notes": ["If p, d or f levels of Au form a band edge, spin–orbit coupling mixes them, which can brighten a weak or forbidden transition, though not one that parity forbids.", "The onsets share the error of HSE06's gap. In our tests on 150 semiconductors to which it gave 1 to 4 eV, HSE06 missed the measured gap by 0.3 eV on average, and was up to about 1 eV too narrow in ionic ones.", "The remaining notes are on the crystal's structure and ground state.", "In our tests on compounds of Rh, Ir, Pd, Pt or Au with oxygen or a halogen, the gap in r²SCAN+rVV10 was typically 30 to 50% narrower than HSE06's, which may itself be too wide."], "caution": "Some of these results are doubtful; see the notes after them.", "values": {"refractive_index_at_long_wavelengths": 1.74, "electronic_permittivity": 3.03, "refractive_index_at_589_nm": 1.78, "refractive_index_at_589_nm_by_polarisation": {"along a": 1.79, "along b": 1.8, "along c": 1.75}, "birefringence_at_long_wavelengths": 0.05, "birefringence_at_589_nm": 0.058, "abbe_number": 28, "onset_of_direct_absorption_at_1_per_μm_eV": 3.92, "onset_above_band_gap_eV": 0.49, "onset_of_direct_absorption_at_10_per_μm_eV": 4.74, "direct_absorption_at_589_nm_per_μm": 0, "efficiency_of_an_ideal_solar_cell_0.5_μm_thick_by_direct_absorption_percent": 0.3}, "structure": {"cell": {"a": 7.007, "b": 13.632, "c": 5.312}, "sites": [["K", "2a", 0, 0, 0], ["K", "4g", 0.1063, 0.2653, 0], ["K", "4h", 0.1784, 0.604, 0.5], ["Au", "2c", 0, 0.5, 0], ["O", "4g", 0.1863, 0.6123, 0], ["Br", "4h", 0.146, 0.8528, 0.5]], "relaxed_in": "r²SCAN+rVV10", "starting_structure": "a guess, made by putting other elements into another crystal's structure, and relaxing or resizing it with learned potentials"}, "ground_state": {"method": "r²SCAN+rVV10", "program": "dft", "energy_above_hull_meV_per_atom": 0, "magnetic_order": "none"}, "notes_on_the_results": {"notes": ["Every transition is moved up by 0.93 eV, which makes the least direct gap 3.43 eV, as in HSE06. That is also its band gap.", "The transition across r²SCAN+rVV10's least direct gap, at Γ, is forbidden or nearly so: its Kane energy 2|p|²/m is under 0.01 eV. The first transition at that point whose mean Kane energy is 1 eV or more lies 1.97 eV higher.", "Direct absorption that is under 1 per μm, but can still matter in a thick piece, begins at the least direct gap of 3.43 eV.", "The polarisations' onsets lie close together: their spread, from where one reaches 1 per μm to where all do, is 0.07 eV.", "Up to 10 eV, the mean ε₂, smoothed by 0.1 eV, has peaks of 0.88 at 4.8 eV, 5.0 at 7.4 eV and 3.3 at 9.6 eV.", "Spin–orbit coupling, which is left out, narrows the least direct gap by 0.05 eV, and may move the onsets by as much."]}, "run_times": {"this_property": ["HSE06 single point with band energies (20 atoms, 30 k-points, bands at 7 k-points): 34 s on 32 vCPUs (Intel Xeon).", "r²SCAN+rVV10 single point with independent-particle optics (20 atoms, 32 k-points, 182 bands, k·p interpolation between the k-points): 3.0 min on 4 vCPUs (Intel Xeon).", "r²SCAN+rVV10 single point with independent-particle optics (20 atoms, 32 k-points, 1 k-point for the optics, 41 empty bands): 81 s on 4 vCPUs (Intel Xeon).", "Together these used 35 vCPU-minutes."]}}